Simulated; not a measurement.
{"material": "amorphous As₃₄Ge₂₉S₃₇", "nominal_atomic_percent": {"As": 34.0, "Ge": 29.0, "S": 37.0}, "how_its_cells_were_made": "A learned potential (a NEP) cooled 6 melts of about 100 atoms (starting temperature 1200 K) at 0.7 K/ps, under 0.3 GPa, and another, PET-MAD, annealed them. VASP, in r²SCAN+rVV10 without spin, then relaxed each glass's atoms and volume at 0 K. The melts were cooled under a load, which was chosen to bring six trial glasses near their measured densities. So fast a quench leaves more disorder than a real glass has, and the composition may really crystallise or unmix.", "cell": "Number 4 of 6. One cell's values scatter about the glass's.", "atoms_in_the_cell": {"As": 34, "Ge": 29, "S": 37}, "structure": {"method": "A learned potential's quench, last relaxed in r²SCAN+rVV10 by our DFT code.", "cubic_cell_side_angstrom": 13.672, "positions_angstrom": {"As": [[13.41, 4.68, 2.32], [0.8, 11.4, 4.86], [3.33, 5.84, 9.0], [1.96, 0.82, 6.36], [5.79, 12.06, 11.82], [10.24, 6.99, 7.95], [9.65, 8.94, 5.09], [3.64, 5.94, 11.5], [2.33, 12.69, 8.1], [10.68, 7.25, 3.49], [12.0, 13.27, 8.16], [12.49, 6.66, 5.14], [9.08, 5.62, 4.56], [1.38, 3.19, 11.7], [1.32, 5.56, 12.3], [8.36, 10.69, 0.07], [8.37, 7.18, 6.34], [1.22, 2.17, 0.26], [0.75, 10.92, 7.33], [10.72, 0.23, 10.15], [11.19, 4.55, 5.24], [2.07, 4.08, 1.58], [6.0, 10.02, 13.3], [3.24, 11.85, 4.79], [2.27, 2.28, 3.28], [10.7, 3.57, 7.48], [4.18, 10.02, 6.24], [0.01, 3.01, 4.17], [8.2, 12.54, 12.09], [12.55, 2.95, 0.69], [0.67, 0.03, 11.58], [1.25, 2.41, 8.35], [11.62, 8.51, 6.58], [11.48, 1.4, 6.55]], "Ge": [[12.81, 3.75, 8.65], [3.64, 3.86, 4.55], [2.56, 8.19, 9.08], [6.27, 3.19, 9.15], [5.84, 8.34, 9.61], [6.15, 2.99, 2.32], [4.09, 11.28, 2.53], [10.65, 5.18, 11.46], [2.9, 9.2, 1.69], [3.22, 7.34, 3.89], [5.41, 2.36, 13.64], [0.5, 0.27, 9.14], [5.63, 13.49, 0.19], [7.44, 12.38, 1.63], [12.1, 12.69, 11.77], [9.18, 8.77, 9.28], [9.41, 12.99, 3.16], [9.38, 2.94, 0.39], [9.05, 12.13, 9.81], [0.71, 10.75, 13.05], [9.16, 0.69, 6.39], [6.81, 8.18, 11.83], [3.8, 3.4, 11.8], [13.67, 6.56, 10.48], [12.39, 12.86, 1.7], [12.42, 1.47, 2.65], [7.78, 13.66, 8.27], [6.02, 1.67, 5.75], [7.0, 4.63, 11.24]], "S": [[4.51, 3.16, 6.5], [8.67, 12.54, 5.2], [10.03, 5.18, 13.55], [8.9, 5.07, 10.08], [1.86, 8.9, 13.4], [8.98, 8.51, 11.5], [10.23, 1.42, 3.25], [0.66, 11.85, 1.34], [5.68, 1.12, 3.6], [2.13, 9.08, 6.9], [5.41, 6.5, 8.41], [3.69, 13.02, 1.2], [5.33, 4.75, 3.41], [12.15, 3.56, 10.86], [1.51, 8.66, 3.43], [13.66, 5.83, 8.37], [11.08, 11.5, 2.91], [4.35, 2.19, 10.05], [2.38, 5.66, 5.08], [7.7, 1.45, 9.89], [4.07, 7.28, 1.82], [6.61, 6.22, 12.88], [11.67, 7.16, 11.2], [7.24, 9.59, 8.44], [0.2, 13.54, 5.25], [8.18, 3.79, 2.21], [0.67, 8.68, 10.1], [4.03, 9.62, 9.88], [10.45, 10.56, 9.02], [6.25, 11.05, 3.05], [5.78, 13.58, 7.14], [7.42, 2.79, 12.63], [1.92, 11.84, 11.54], [4.92, 8.29, 5.05], [11.17, 13.56, 13.62], [12.34, 10.48, 12.21], [8.04, 2.58, 5.86]]}}, "density": {"method": "The volume that VASP's r²SCAN+rVV10 gave after the learned potential's quench.", "known_error": "It was about 4% under the measured density in 32 chalcogenide glasses and films.", "g_per_cm3": 3.79}, "thermal_conductivity": {"method": "Calculated by the harmonic theory of Allen and Feldman, in r²SCAN+rVV10 without spin, by our plane-wave PAW DFT code. That relaxed the cell's atoms again at its volume, to 0.003 eV/Å, and found its force constants by perturbation theory, at 300 eV and Γ. They were interpolated to 4×4×4 wavevectors, with the long-ranged forces of the Born charges. A mode's diffusivity sums its couplings to the others by the heat flux, and we gave that sum's delta function a Gaussian's standard deviation of 0.57 meV, which is four spacings of the lower half of the modes. The modes have Bose–Einstein statistics, and the structure is frozen at every temperature. Anharmonicity, the long free paths of sound waves, any electrons' heat and a film's interfaces are left out.", "known_error": "It usually reads low, and it failed its check on changes. For about 35 chalcogenide glasses and films at room temperature, it gave a median of about 0.75 of the measured value, and 0.6 to 1.15 for eight in ten. Most bulk selenides read about 0.7, as did Ge₂Sb₂Te₅, the best-measured film, while one laboratory's films and two Te-rich glasses mostly read high. It followed the changes among bulk Ge–Ga–Se glasses, but among like tellurides it did worse than assuming none. Other temperatures are unchecked, and many such glasses soften or crystallise below 600 K.", "at_300_k_w_per_m_k": 0.199, "along_x_y_and_z_at_300_k_w_per_m_k": [0.203, 0.196, 0.199], "by_temperature_w_per_m_k": {"100 K": 0.168, "150 K": 0.185, "200 K": 0.193, "250 K": 0.197, "300 K": 0.199, "400 K": 0.202, "500 K": 0.203, "600 K": 0.204}}, "dielectric_response": {"method": "Perturbation theory in r²SCAN+rVV10 by our DFT code, on one shifted k-point, with the ions' part from the harmonic modes at Γ. One soft mode can dominate that part in a cell.", "known_error": "These weren't checked against measurements, and defect levels in a quenched cell's gap can inflate them. In 99 chalcogenide cells the electronic constant was a median 6% above that of a method in VASP, and the static one 9%.", "electronic_dielectric_constant": 8.52, "static_dielectric_constant": 11.6, "mean_born_charges_e": {"As": 0.04, "Ge": 2.21, "S": -1.77}}, "run_times": ["r²SCAN+rVV10 relaxation, perturbation theory with a field and Allen–Feldman sums in our DFT code (100 atoms): 637 s on 16 vCPUs (AMD EPYC)."]}